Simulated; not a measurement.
{"formula": "C7H7BrSe", "space_group": "Pna2_1", "property": "effective masses", "method": {"name": "r²SCAN+rVV10 without spin–orbit coupling or phonons, as the bare bands' conductivity masses, averaged over each edge's carriers at 300 K", "program": "The DFT code and BoltzTraP2 26.3.1"}, "notes": ["A carrier's mass is the harmonic mean over directions.", "The distance to the next band is the least at one k-point, among the states within 0.1 eV of the edge.", "Coordinates of k are in the reciprocal axes of the conventional cell.", "The remaining notes are on the crystal's structure and ground state.", "In a crystal of molecules, the gap in r²SCAN+rVV10 was typically 35 to 45% narrower than by G₀W₀ in our tests."], "structure": {"cell": {"a": 5.754, "b": 6.952, "c": 18.638}, "sites": [["C", "4a", 0.0321, 0.063, 0], ["C", "4a", 0.0634, 0.9159, 0.432], ["C", "4a", 0.057, 0.0218, 0.8712], ["C", "4a", 0.1281, 0.4155, 0.447], ["C", "4a", 0.1518, 0.9593, 0.7184], ["C", "4a", 0.2247, 0.4372, 0.379], ["C", "4a", 0.25, 0.9792, 0.0066], ["H", "4a", 0.041, 0.6506, 0.953], ["H", "4a", 0.0625, 0.8865, 0.5466], ["H", "4a", 0.0909, 0.9875, 0.6642], ["H", "4a", 0.1269, 0.3861, 0.3332], ["H", "4a", 0.1764, 0.8055, 0.7267], ["H", "4a", 0.1887, 0.5393, 0.2285], ["H", "4a", 0.2326, 0.849, 0.4266], ["Se", "4a", 0.0909, 0.9412, 0.2807], ["Br", "4a", 0.1094, 0.4545, 0.5986]], "relaxed_in": "r²SCAN+rVV10", "starting_structure": "a measured one from the Crystallography Open Database"}, "values": {"electron_mass_mₑ": 3.7, "electron_masses_by_direction_mₑ": {"along a": 2.3, "along b": 3.1, "along c": 14}, "electron_density_of_states_mass_mₑ": 3.8, "effective_density_of_conduction_states_at_300_K_per_cm3": 1.9e+20, "conduction_bottom_at": "Γ", "distance_to_the_next_conduction_band_eV": 0.0, "hole_mass_mₑ": 6.2, "hole_masses_by_direction_mₑ": {"along b": 3.4, "along a": 10, "along c": 11}, "hole_density_of_states_mass_mₑ": 7.8, "effective_density_of_valence_states_at_300_K_per_cm3": 5.4e+20, "valence_top_at": "near k = (0.19, 0, 0)", "distance_to_the_next_valence_band_eV": 0.0}, "ground_state": {"method": "r²SCAN+rVV10", "program": "dft", "energy_above_hull_meV_per_atom": 165, "magnetic_order": "none"}, "notes_on_the_results": {"notes": ["The valence band comes within 0.02 eV of its top at Γ too."], "on_the_method": {"known_error": "We have no test on crystals of molecules or on bands as narrow as its electrons' and holes', whose masses depend strongly on the functional, and whose real carriers often hop as small polarons."}}, "run_times": {"this_property": ["r²SCAN+rVV10 single point with band energies, 7 runs (64 atoms, 12 k-points): from 15 s (bands at 22 k-points) to 3.9 min (bands at 320 k-points) on 16 vCPUs, summing to 12 min.", "BoltzTraP2, band interpolation and Boltzmann transport (64 atoms, 12 bands, 260 irreducible k-points): 7 s on 4 vCPUs (AMD EPYC).", "Together these used 3.2 vCPU-hours."]}}